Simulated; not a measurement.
{"formula": "Tl2ZnCl4", "space_group": "P2_1/m", "property": "relaxed structure and formation energy", "method": {"name": "r²SCAN+rVV10", "program": "our DFT code"}, "notes": ["A learned potential took the relaxation's first steps, and DFT finished it. No distortion of lower symmetry was looked for, except any that an order of spins or orbitals brings, so the crystal may be unstable against one.", "The values with spin–orbit coupling rest on a further run, with no atom moved. All the others leave it out. In our tests on six compounds, our DFT code and VASP differed by 0.01 eV per atom on average in the coupling's effect on the formation energy.", "The hull is built from a list of measured and predicted phases of these elements, in the same method. Most of those were relaxed by a learned potential and then loosely by DFT, which in a few left the potential's cell as it was.", "Without spin–orbit coupling, which lowers free atoms of Tl, Pb, Bi and Po, the cohesive energy is too high.", "A label such as Tl1 counts that element's sites, in the structure's order.", "The formation energy is relative to hcp Tl, hcp Zn and Cl₂ molecules.", "Without spin–orbit coupling, the gap in r²SCAN+rVV10 of a halide of Tl or Pb is typically about 10% too narrow.", "With spin–orbit coupling a gap in r²SCAN+rVV10 is usually too narrow, so it needn't be nearer the real one than the gap without."], "values": {"formation_energy_eV_per_atom": -1.335, "energy_above_hull_meV_per_atom": 0, "cohesive_energy_eV_per_atom": 3.0, "band_gap_eV": 3.94, "gap_is_direct": false, "least_direct_gap_eV": 4.03, "density_g_per_cm3": 5.28, "volume_Å3_per_atom": 27.69, "magnetic_order": "none", "formation_energy_with_spin_orbit_eV_per_atom": -1.281, "band_gap_with_spin_orbit_eV": 3.64, "least_direct_gap_with_spin_orbit_eV": 3.72, "dimensions_of_bonding": 3, "is_polar": false, "nearest_neighbours_Å": {"Zn–Cl": 2.24, "Tl–Cl": 3.12}, "neighbours": {"Tl1": "9 Cl at 3.12 to 3.63 Å and 1 Zn at 3.56 Å", "Tl2": "8 Cl at 3.18 to 3.54 Å", "Zn": "4 Cl (1 at 2.24, 2 at 2.26 and 1 at 2.28 Å) [ZnCl₄ tetrahedron, angles 104 to 112°]", "Cl1": "1 Zn at 2.24 Å and 4 Tl (1 at 3.12, 1 at 3.18 and 2 at 3.54 Å)", "Cl2": "1 Zn at 2.28 Å and 5 Tl at 3.22 to 3.63 Å", "Cl3": "1 Zn at 2.26 Å and 4 Tl at 3.23 to 3.43 Å"}, "lowest_mixture_of_other_formulas": [{"formula": "Tl3ZnCl5", "space_group": "I4/mcm", "share_of_atoms": 0.857, "formation_energy_eV_per_atom": -1.317, "structure_is_from": "Alexandria"}, {"formula": "ZnCl2", "space_group": "P4_2/nmc", "share_of_atoms": 0.143, "formation_energy_eV_per_atom": -1.424, "structure_is_from": "the Materials Project"}], "energy_above_that_mixture_meV_per_atom": -2}, "structure": {"cell": {"a": 6.57, "b": 6.9, "c": 9.13, "beta": 110.52}, "sites": [["Tl", "2e", 0.1876, 0.25, 0.028], ["Tl", "2e", 0.3138, 0.25, 0.5897], ["Zn", "2e", 0.8052, 0.25, 0.2238], ["Cl", "2e", 0.5685, 0.25, 0.3503], ["Cl", "2e", 0.636, 0.25, 0.9591], ["Cl", "4f", -0.0306, 0.0074, 0.7085]], "relaxed_in": "r²SCAN+rVV10", "before_relaxation": {"source": "a calculated one from the Open Quantum Materials Database", "space_group": "P2_1/m", "cell": {"a": 7.038, "b": 7.138, "c": 9.062, "beta": 109.35}, "sites": [["Tl", "2e", 0.2061, 0.25, 0.0403], ["Tl", "2e", 0.2804, 0.25, 0.5721], ["Zn", "2e", 0.7791, 0.25, 0.2098], ["Cl", "2e", 0.5708, 0.25, 0.3558], ["Cl", "2e", 0.6088, 0.25, 0.9466], ["Cl", "4f", 0.0048, 0.0009, 0.7256]]}}, "notes_on_the_results": {"notes": ["Through its 9 Cl, Tl1 shares faces with 4 Tl and 1 Zn, edges with 4 Tl and 3 Zn, and corners with 9 Tl. Through its 8 Cl, Tl2 shares faces with 2 Tl, edges with 6 Tl and 3 Zn, and corners with 7 Tl and 2 Zn. Through its 4 Cl, Zn shares a face with 1 Tl, edges with 6 Tl, and corners with 2 Tl.", "No other structure of this formula was found to lie lower.", "No moments survive from a start with parallel spins.", "The band gap is indirect, from the zone-boundary point k = (0.5, 0, 0) to a point near k = (0.5, 0.33, 0). At their nearest, the two edges' k-points lie 0.30 Å⁻¹ apart. The least direct gap lies at a point near k = (0.5, 0.3, 0). Here k is in the reciprocal axes of the conventional cell."], "on_the_method": {"known_error": "On compounds with a large volume per atom in our tests, it missed measured formation enthalpies by 0.06 eV per atom and volumes by 1.7% on average. Its competing phases and elements may have used any of our builds. Put on one zero, their energies agreed within 0.13 meV per atom in nine of ten, but about one magnetic run in fifty ended in another state."}}, "run_times": {"relaxation_and_ground_state": ["The learned potential PET-MAD, first guess at the structure, which DFT may not use (14 atoms): 13 s on 4 vCPUs (AMD EPYC).", "Our DFT code, r²SCAN+rVV10 single point, 2 runs (14 atoms): 9 s (3×3×3 k-mesh) and 25 s (24 k-points, spin-polarised) on 4 vCPUs (Intel Xeon).", "Our DFT code, r²SCAN+rVV10 relaxation, 2 runs (14 atoms): 14 s (96 k-points, 2 steps) and 15 s (24 k-points, 8 steps) on 16 vCPUs (Intel Xeon).", "Our DFT code, r²SCAN+rVV10 single point with band energies, 2 runs (14 atoms, 24 k-points): 7 s (bands at 26 k-points) and 11 s (bands at 86 k-points) on 16 vCPUs (Intel Xeon).", "Our DFT code, r²SCAN+rVV10 single point with band energies (14 atoms, 24 k-points, bands at 10 k-points): 14 s on 4 vCPUs (Intel Xeon).", "Our DFT code, r²SCAN+rVV10+SOC single point with band energies, 2 runs (14 atoms, 3×3×3 k-mesh): 15 s (bands at 16 k-points) and 25 s (with a search for the band edges over many further k-points) on 16 vCPUs (Intel Xeon).", "Together these used 27 vCPU-minutes."]}}